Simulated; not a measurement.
{"material": "amorphous Si₉₀Y₁₀ oxide", "nominal_atomic_percent": {"O": 66.1, "Si": 30.51, "Y": 3.39}, "how_its_cells_were_made": "The learned potential PET-MAD-S 1.6 cooled 6 melts of about 100 atoms (starting temperature 3900 to 4500 K) at 85 to 99 K/ps, with its pressure corrected to DFT's, to 45% of their starting temperature, and then to 300 K in a few ps. VASP, in r²SCAN+rVV10 without spin, then relaxed each glass's atoms and volume at 0 K. Springs kept the hot anions from pairing. So fast a quench leaves more disorder than a real glass has, and the composition may really crystallise or unmix.", "cell": "Number 2 of 6. One cell's values scatter about the glass's.", "atoms_in_the_cell": {"O": 65, "Si": 31, "Y": 2}, "structure": {"method": "A learned potential's quench, last relaxed in r²SCAN+rVV10 by our DFT code.", "cubic_cell_side_angstrom": 11.225, "positions_angstrom": {"O": [[0.95, 11.11, 3.37], [2.06, 2.65, 0.73], [9.2, 5.97, 3.12], [5.24, 8.68, 2.67], [3.6, 10.02, 6.81], [10.87, 1.94, 8.69], [5.39, 10.97, 5.09], [6.57, 6.28, 6.07], [0.92, 7.97, 0.39], [5.22, 1.08, 7.27], [6.53, 0.85, 2.38], [0.1, 6.26, 7.49], [4.04, 4.28, 1.44], [6.64, 0.81, 9.43], [9.77, 2.09, 5.62], [8.6, 4.91, 0.8], [3.61, 6.86, 0.92], [9.1, 0.5, 2.2], [7.22, 1.52, 5.56], [1.8, 8.19, 7.38], [7.81, 9.42, 2.08], [7.22, 8.83, 6.68], [8.28, 2.64, 3.44], [4.2, 10.99, 2.15], [10.07, 7.07, 5.36], [6.62, 4.31, 7.82], [2.42, 3.8, 4.91], [5.93, 10.63, 0.18], [9.01, 10.69, 7.49], [4.92, 2.84, 9.14], [5.01, 8.29, 5.45], [4.68, 1.81, 0.73], [4.77, 5.54, 9.25], [0.12, 3.9, 10.46], [9.62, 7.31, 0.89], [7.35, 9.48, 9.18], [1.76, 10.53, 8.61], [3.21, 9.83, 4.23], [9.44, 8.15, 7.8], [7.14, 6.93, 1.79], [0.34, 5.26, 4.0], [10.47, 1.66, 0.13], [4.01, 0.34, 9.46], [8.81, 5.69, 7.31], [2.9, 5.79, 3.26], [7.73, 2.46, 0.86], [1.99, 6.43, 5.54], [8.93, 3.27, 9.91], [2.63, 5.64, 7.82], [2.52, 1.13, 5.14], [2.67, 4.32, 10.08], [11.17, 7.69, 2.96], [7.88, 4.05, 5.53], [3.23, 2.25, 2.92], [1.58, 5.16, 1.11], [4.77, 2.4, 5.06], [2.66, 8.91, 1.73], [3.25, 9.23, 10.49], [6.61, 4.27, 10.51], [2.51, 6.98, 9.99], [1.88, 0.11, 11.09], [1.17, 10.4, 6.01], [10.42, 9.73, 1.35], [8.47, 10.74, 11.08], [7.26, 8.02, 4.18]], "Si": [[10.41, 2.6, 10.06], [4.42, 9.76, 5.47], [8.9, 10.34, 1.36], [3.07, 5.57, 1.68], [6.82, 8.27, 2.65], [3.85, 9.49, 2.55], [2.75, 10.67, 9.96], [10.93, 8.13, 1.4], [7.94, 1.67, 2.23], [7.98, 3.73, 11.12], [1.62, 6.62, 7.09], [5.39, 0.46, 1.31], [8.62, 6.25, 1.63], [1.91, 5.28, 4.42], [8.28, 9.32, 7.81], [8.36, 2.58, 5.07], [7.09, 10.69, 10.23], [5.67, 1.23, 5.75], [3.24, 2.46, 4.52], [7.46, 5.07, 6.69], [5.18, 1.27, 8.86], [2.59, 7.99, 0.16], [1.87, 10.97, 4.61], [2.08, 9.74, 7.26], [3.16, 5.69, 9.35], [3.56, 2.74, 1.42], [1.53, 4.03, 11.16], [5.72, 4.24, 9.17], [6.56, 7.82, 5.62], [10.51, 6.51, 3.9], [9.9, 6.82, 6.99]], "Y": [[10.57, 0.77, 7.04], [0.57, 0.62, 1.33]]}}, "density": {"method": "The volume that VASP's r²SCAN+rVV10 gave after the learned potential's quench.", "known_error": "It was 4% from the measured density (root mean square) in 45 oxide glasses and dense films.", "g_per_cm3": 2.45}, "thermal_conductivity": {"method": "Calculated by the harmonic theory of Allen and Feldman, in r²SCAN+rVV10 without spin, by our plane-wave PAW DFT code. That relaxed the cell's atoms again at its volume, to 0.003 eV/Å, and found its force constants by perturbation theory, at 500 eV and Γ. They were interpolated to 4×4×4 wavevectors, with the long-ranged forces of the Born charges. A mode's diffusivity sums its couplings to the others by the heat flux, and we gave that sum's delta function a Gaussian's standard deviation of 1.5 meV, which is four spacings of the lower half of the modes. The modes have Bose–Einstein statistics, and the structure is frozen at every temperature. Anharmonicity, the long free paths of sound waves, any electrons' heat and a film's interfaces are left out.", "known_error": "It usually reads low, and it failed its check on films. For about 55 bulk oxide glasses at room temperature, it gave a median 0.8 of the measured value, and 0.65 to 1.1 for eight in ten. About a quarter of those were measured as diffusivities, which we multiplied by our own heat capacities. For 19 oxide and nitride films the median was 0.8 too, but that range was 0.5 to 1.6, and it predicted the changes between one laboratory's films no better than assuming none. In–Zn and In–Ga–Zn oxides read 0.45 to 0.75, and no oxide of Hf or Zr could be checked. Other temperatures are nearly unchecked, and the cold values can be much lower still, as Si₃N₄'s was at 100 K.", "at_300_k_w_per_m_k": 0.917, "along_x_y_and_z_at_300_k_w_per_m_k": [0.742, 0.972, 1.04], "by_temperature_w_per_m_k": {"100 K": 0.46, "150 K": 0.636, "200 K": 0.759, "250 K": 0.849, "300 K": 0.917, "400 K": 1.01, "500 K": 1.07, "600 K": 1.11}}, "dielectric_response": {"method": "Perturbation theory in r²SCAN+rVV10 by our DFT code, on a shifted 2×2×2 mesh, with the ions' part from the harmonic modes at Γ. One soft mode can dominate that part in a cell.", "known_error": "These weren't themselves checked against measurements. In 356 oxide cells both constants were a median 2% above those of a method in VASP, whose static constant erred by about 25% against measured oxides. That one was 1.6 to 1.8 times too high for five of nine films with much La or Zr, and only 0.4 to 0.6 of the four highest measured constants, those of Nb₂O₅, SrTa₂O₆, LaLuO₃ and a bismuth borate.", "electronic_dielectric_constant": 2.28, "static_dielectric_constant": 4.64, "mean_born_charges_e": {"O": -1.66, "Si": 3.26, "Y": 3.44}}, "run_times": ["r²SCAN+rVV10 relaxation, perturbation theory with a field and Allen–Feldman sums in our DFT code (98 atoms): 380 s on 16 vCPUs (AMD EPYC)."]}